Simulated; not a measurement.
{"formula": "Cs2Li2B2P4O15", "space_group": "P-1", "property": "refractive index and optical absorption", "method": {"name": "r²SCAN by independent particles, moved to HSE06's gap, without excitons, local fields, phonons or spin–orbit coupling", "program": "dft", "known_error": "In our tests on 54 crystals with direct gaps over 1.2 eV, it missed the refractive index measured below the gap by 3% on average, while Abbe numbers were about a quarter too high, and absorption near the edge was often only half the measured."}, "notes": ["The onsets share the error of HSE06's gap. In our tests on 19 crystals other than halides to which it gave over 6 eV, HSE06 missed the measured gap, mostly an edge of absorption, by 0.65 eV on average, and was usually too narrow.", "The remaining notes are on the crystal's structure and ground state.", "The gap in r²SCAN is typically 20 to 30% too narrow, by our tests."], "values": {"refractive_index_at_long_wavelengths": 1.56, "electronic_permittivity": 2.42, "refractive_index_at_589_nm": 1.57, "refractive_index_at_589_nm_by_polarisation": {"at 21° from b": 1.56, "at 51° from c": 1.56, "at 48° from a": 1.57}, "birefringence_at_long_wavelengths": 0.012, "birefringence_at_589_nm": 0.012, "abbe_number": 86, "onset_of_direct_absorption_at_1_per_μm_eV": 8.34, "onset_above_band_gap_eV": 1.0, "onset_of_direct_absorption_at_10_per_μm_eV": 9.17, "direct_absorption_at_589_nm_per_μm": 0, "efficiency_of_an_ideal_solar_cell_0.5_μm_thick_by_direct_absorption_percent": 0.0}, "structure": {"cell": {"a": 7.074, "b": 7.817, "c": 13.988, "alpha": 86.57, "beta": 76.32, "gamma": 66.51}, "sites": [["Cs", "2i", 0.1004, 0.2404, 0.3483], ["Cs", "2i", 0.2816, 0.8159, 0.8638], ["Li", "2i", 0.2189, 0.2234, 0.0103], ["Li", "2i", 0.2854, 0.2553, 0.7773], ["B", "2i", 0.1366, 0.7192, 0.2835], ["B", "2i", 0.4616, 0.7554, 0.5094], ["P", "2i", 0.1672, 0.5791, 0.1065], ["P", "2i", 0.2642, 0.1109, 0.5963], ["P", "2i", 0.3477, 0.8419, 0.1271], ["P", "2i", 0.4864, 0.5253, 0.3566], ["O", "2i", 0.0328, 0.6764, 0.0367], ["O", "2i", 0.0192, 0.1944, 0.6264], ["O", "2i", 0.0386, 0.6665, 0.2147], ["O", "2i", 0.215, 0.9953, 0.0728], ["O", "2i", 0.2294, 0.8522, 0.2391], ["O", "2i", 0.2559, 0.371, 0.1065], ["O", "2i", 0.2998, 0.5465, 0.3094], ["O", "2i", 0.3135, 0.9516, 0.5207], ["O", "2i", 0.3188, 0.2643, 0.5324], ["O", "2i", 0.3295, 0.4595, 0.7153], ["O", "2i", 0.3659, 0.642, 0.0895], ["O", "2i", 0.3704, 0.0544, 0.6798], ["O", "2i", 0.3873, 0.6653, 0.4461], ["O", "2i", 0.4303, 0.1745, 0.8816], ["O", "2i", 0.4457, 0.6771, 0.6067]], "relaxed_in": "r²SCAN", "starting_structure": "a calculated one from the Materials Project"}, "ground_state": {"method": "r²SCAN", "program": "dft", "energy_above_hull_meV_per_atom": 0, "magnetic_order": "none"}, "notes_on_the_results": {"notes": ["Every transition is moved up by 1.09 eV, which makes the least direct gap 7.41 eV, as in HSE06. The band gap in HSE06 is 7.35 eV, and without phonons nothing is absorbed between the two.", "The transition across r²SCAN's least direct gap, at Γ, is forbidden or nearly so: its Kane energy 2|p|²/m is under 0.01 eV. The first transition at that point whose mean Kane energy is 1 eV or more lies 1.61 eV higher.", "Direct absorption that is under 1 per μm, but can still matter in a thick piece, begins at the least direct gap of 7.41 eV.", "Some polarisation reaches 1 per μm at 8.19 eV, and at 8.46 eV all of them do, a spread of 0.27 eV. The first polarisation lies at 49° from b and the last at 30° from a, 83° apart.", "Up to 14 eV, the mean ε₂, smoothed by 0.1 eV, has a peak of 2.6 at 12.1 eV."]}, "run_times": {"this_property": ["HSE06 single point with band energies (50 atoms, 12 k-points, bands at 6 k-points): 39 s on 32 vCPUs (AMD EPYC).", "r²SCAN single point with independent-particle optics (50 atoms, 24 k-points, 12-point k-mesh for the optics, 298 bands, k·p interpolation between the k-points): 56 s on 16 vCPUs (AMD EPYC).", "r²SCAN single point with independent-particle optics (50 atoms, 24 k-points, 1 k-point for the optics, 102 empty bands): 31 s on 16 vCPUs (AMD EPYC).", "Together these used 44 vCPU-minutes."]}}